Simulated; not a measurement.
{"title": "Selective deposition: binding and first reactions of HfCp(OMe)₃ [(cyclopentadienyl)trimethoxohafnium] on TiN(111), with a full layer of O in the places of the next N, and H on one O in three", "notation": "A star marks what is bound to the surface. Cp is cyclopentadienyl and OMe is methoxo.", "series": [{"series": "Selective deposition: HfCp(OMe)₃ [(cyclopentadienyl)trimethoxohafnium] on each surface", "what_changes": "the surface"}, {"series": "Selective deposition: each precursor on TiN(111), with a full layer of O in the places of the next N, and H on one O in three", "what_changes": "the precursor"}], "method": {"slab": "The slab was cut from the bulk crystal, with 7 atomic layers, of which 4 are Ti. The lowest 3 are held at the bulk's places. A held layer of O covers its back. For this record DFT relaxed all but the 48 held atoms of the slab's 112 (Ti₄₈N₃₆H₄O₂₄), in a periodic cell of 10.35 by 10.35 Å at 120° (0.93 nm²) that is 32.5 Å high.", "dft": "Plane-wave PAW DFT, with a cutoff of 540 eV (around which the plane waves fade out), a 3×3 mesh of k-points shifted from Γ by 0.5 and 0.5 of a step, Gaussian smearing of 0.2 eV and a dipole correction. Each gas is one molecule in a box, at the same cutoff. Structures were converged on r²SCAN+rVV10's own forces, to 0.03 eV/Å unless a doubt says otherwise, by our optimiser, in which a learned potential only chooses the next point. Each energy is then a single point with a search for lower electronic states, magnetic ones included. The values in optB88-vdW, rev-vdW-DF2 and RPBE are such single points on r²SCAN+rVV10's structures, and not those methods' own minima or saddles. RPBE has no dispersion term, so can put a state that dispersion binds, as it does a large adsorbed molecule, far too high.", "search_for_poses": "Poses of the whole molecule were proposed by the learned potential PET-MAD-S 1.6.0 and another learned potential, from 240 starts and by brief heating. DFT relaxed 6 of the lowest. The bound state is the lowest that stayed whole, of those and of the reactions' own starts, and a lower one may exist.", "search_for_reactions": "The sorts of reaction were chosen by rule, from the molecule's groups and the face's sites. Each was searched with the potential PET-MAD (PET-MAD-S 1.6, learned from r²SCAN without spin), with D3(BJ) added, from many docked starts at a few sites of each kind and from the lowest poses, by climbing from half-made bonds and by driving them. DFT followed the likeliest paths of the likeliest sorts, going by their tops and by how firmly their products are held. A product is its own path's, and a lower one may lie at another site. No barrier was searched for between the gas, the bound state and a path's own start. A lower path, or another reaction altogether, may exist.", "states": "All of these are r²SCAN+rVV10's, unless a key names another method. An atom's number is its place in the cell, and a bonded neighbour is any atom within about 1.3 times the sum of the covalent radii, which at a saddle can be a mere contact. Energies count from the surface before the step, with any arriving gas far away. An imaginary wavenumber is from DFT's curvature along a direction that the optimiser's model gave, so its size is a lower limit. Where a molecule has no bound empty level, its LUMO is a state of its box. The dipole is the whole cell's, and is positive where its positive end is on top. Positions are those of the molecule and the atoms that hold it, with the vacuum along +z."}, "known_errors": ["This method's transition states missed our check against measurements: r²SCAN+rVV10 put 18 of 19, mostly of small molecules on silicon and metals, lower against the gas than experiments do, and was off by 0.38 eV on average (76% of their mean size, or 3.7 decades in a rate at 250 °C), and rev-vdW-DF2 by 0.30 eV (59%). A second check judged r²SCAN+rVV10's mean errors by pass marks that we fixed beforehand. Its measurements are mostly of small molecules, and its desorptions mostly of weakly bound ones, near 200 K. The 55 free-energy barriers to desorption from metals were 22% off, mostly too high, which passes, but is no better than guessing one value for all (rev-vdW-DF2 was 30% off, mostly too low, and misses). Without Au and Ag r²SCAN+rVV10's error is 32%, which would miss. The 31 on bare oxides and graphite were 18% off, which passes (rev-vdW-DF2 was 29% off, and misses). The 20 prefactors of desorption were 1.5 decades off, mostly too high, which only just passes, but is no better than guessing one value for all. The 16 free-energy barriers to a first reaction on metals were 26% off, mostly too low, which misses (rev-vdW-DF2 was 26% off, mostly too low, and misses). The 14 free-energy barriers to a layer's decomposition on metals were 51% off, mostly too high, which misses, and is no better than guessing one value for all (rev-vdW-DF2 was 50% off, and misses). The worst was four times too high, in a perfect layer that left its fragments no free site, and 3 more layers gave no value. The 10 chances that a precursor reacts at a collision were 4.2 decades off, too high in 8, which misses, and is no better than guessing one value for all (rev-vdW-DF2 was 4.0 decades off, too high in 8, and misses). About half of those references are our estimates from the dose that saturates a face, whereas the calculation is for its best site. The 12 chances that H₂ or CH₄ reacts at a collision with a metal were 1.6 decades off, too high in 12, which passes (rev-vdW-DF2 was 1.0 decades off, too high in 10, and passes). The 43 full layers' densities were 27% off, which misses. On metals the outcome was right for 42 of 43 molecules that react on heating, and 18 of 27 that leave whole, which misses. Another 5 of its slowest cases hadn't ended. No rate was checked for a precursor of Mo, Ru or Hf, on a native oxide, or for any precursor on a layer.", "In r²SCAN+rVV10, 39 bound states moved by 0.02 eV on average (1% of the binding), and by 0.2 eV at most. The tops of 34 fastest reactions moved by 0.11 eV (11% of the barrier): four were lower by 0.1 to 0.5 eV, and three were higher, the worst by 0.8 and 1.2 eV. Once a slower reaction's top fell by 0.5 eV, which made it the fastest. Both searches share their potentials and their rules for sites, so they can miss the same path.", "Outside the rates, energies are electronic ones, extrapolated to no smearing, with no zero-point, thermal or entropy terms and no spin–orbit coupling. They hold for this slab and coverage, and the slab's size wasn't varied for this case.", "The face is one ideal slab, without steps, defects or impurities other than any that its description names, and it carries one such molecule in each cell.", "These are calculated steps on ideal slabs, and no forecast of whether or where a film grows, even where the methods agree. A rule that we built on such steps called 22 of 50 published cases of selective deposition rightly (44%), where always saying “no selectivity” gets 25.", "Our oxidised TiN ends in a closed, ordered layer, in which each O is bonded to three Ti, with no terminal OH or open Ti. In r²SCAN+rVV10 at 250 °C, eight inhibitors reacted 3 to 26 decades more slowly on it than on our amorphous TiO₂, so a real, disordered oxide on TiN may be far more reactive."], "doubts": ["The full, ordered layer is an idealised ending.", "Some of these results are doubtful; see the notes after them."], "binding": {"value": {"quantity": "adsorption energy, which is negative where it binds. With its sign turned it's the barrier to desorption, if none lies in the way of adsorption", "eV": {"r²SCAN+rVV10": -1.64, "optB88-vdW": -1.67, "rev-vdW-DF2": -1.35, "RPBE": 0.63}, "agreement": "The slab's 3 methods with dispersion agree on the sign, and span 0.32 eV, or 20% of r²SCAN+rVV10's value. RPBE, without dispersion, has the opposite sign to r²SCAN+rVV10."}, "relaxed_poses_above_the_lowest_in_r²SCAN+rVV10_eV": "0.00 (it reacted), 0.02, 0.16, 0.16, 0.18, 0.25. These are the relaxations' own energies, before any search for a lower magnetic state.", "shortest_distances_Å": {"its Hf to the face's O": 2.1, "its O to the face's H": 1.08}, "its_most_stretched_bond": "Hf–O, by 11%", "states": {"the surface alone": {"bonded_neighbours_Å": {"H94": "O93 0.96", "O98": "Ti82 1.97, Ti84 1.97, Ti73 1.97"}, "bader_charges_e": {"H94": 0.61, "O98": -1.23}, "work_function_eV": 3.53, "dipole_e_Å": 1.23}, "the free molecule": {"bonded_neighbours_Å": {"Hf113": "O135 1.92, O130 1.92, O125 1.93, C117 2.51, C116 2.52, C118 2.52, C115 2.52, C114 2.52", "O135": "C134 1.39, Hf113 1.92"}, "bader_charges_e": {"Hf113": 2.53, "O135": -1.26}, "homo_lumo_gap_eV": {"r²SCAN+rVV10": 5.6}}, "the bound molecule": {"bonded_neighbours_Å": {"H94": "O135 1.08", "O98": "Hf113 2.10, Ti73 2.14, Ti82 2.18, Ti84 2.18", "Hf113": "O125 1.95, O98 2.10, O130 2.13, O135 2.15, C116 2.53, C115 2.53, C117 2.54, C118 2.54, C114 2.55", "O135": "H94 1.08, C134 1.42, Hf113 2.15"}, "bader_charges_e": {"H94": 0.65, "O98": -1.37, "Hf113": 2.58, "O135": -1.24, "sum over the atoms from the gas": 0.14}, "work_function_eV": 3.03, "dipole_e_Å": 1.48}}, "vibrations": {"method": "r²SCAN+rVV10, harmonic, with imaginary wavenumbers written as negative", "moving_atoms": "C8H16HfO6", "zero_point_energy_less_the_reactants_eV": 0.0, "wavenumbers_per_cm": [3243, 3235, 3218, 3195, 3178, 3108, 3090, 3088, 3077, 3031, 3012, 3012, 3001, 2955, 1778, 1617, 1563, 1550, 1499, 1487, 1485, 1482, 1477, 1476, 1475, 1473, 1463, 1443, 1418, 1396, 1392, 1306, 1189, 1179, 1177, 1175, 1170, 1166, 1151, 1120, 1115, 1095, 1089, 1076, 1058, 1048, 1041, 1031, 921, 902, 867, 860, 819, 809, 794, 674, 628, 625, 621, 526, 474, 417, 411, 403, 396, 387, 382, 351, 333, 305, 276, 259, 240, 238, 218, 208, 186, 174, 165, 150, 144, 130, 119, 108, 99, 95, 86, 78, 64, 45, 36, 28, -10]}, "positions_Å": "Ti73 6.01 7.49 14.23; Ti82 3.45 5.95 14.22; Ti84 6.07 4.55 14.25; H86 7.47 7.31 16.47; H94 2.74 6.96 16.45; O98 5.17 6.04 15.56; Hf113 5.11 6.40 17.63; C114 5.49 5.42 19.95; C115 4.31 4.84 19.45; C116 4.64 4.02 18.34; C117 6.05 4.10 18.16; C118 6.56 4.96 19.15; H119 5.56 6.12 20.76; H120 3.31 5.00 19.83; H121 3.92 3.49 17.73; H122 6.65 3.64 17.38; H123 7.60 5.26 19.24; C124 4.13 9.28 18.38; O125 4.77 8.06 18.59; H126 4.81 9.99 17.89; H127 3.80 9.70 19.33; H128 3.26 9.18 17.71; C129 7.64 8.28 18.25; O130 7.09 7.20 17.50; H131 7.14 9.22 18.00; H132 7.50 8.07 19.32; H133 8.70 8.36 18.02; C134 1.92 6.75 18.31; O135 2.98 6.49 17.39; H136 1.45 5.81 18.59; H137 1.18 7.38 17.81; H138 2.31 7.26 19.19"}, "reactions": [{"sort": "exchange of its OMe with the face's O–H", "equation": "O–H* + HfCp(OMe)₃ → O–Hf(C₅H₅)(OMe)₂* + MeOH, with further changes of bonds", "reacting_bonds": {"where_the_path's_search_began": "at an O atom bonded to three Ti, with the proton of a neighbour, an OH bonded to three Ti", "bonds_to_form": ["H86–O130", "Hf113–O98"], "bonds_to_break": ["O85–H86"], "bonds_free_to_break_or_stay": ["Hf113–O130"]}, "outcome": "No barrier was found along this path. DFT followed it downhill to the reacted state. It starts 0.13 eV below the reactants apart, with the gas's nearest atom 2.6 Å from one of the surface's.", "doubts": ["Some of these results are doubtful; see the notes after them."], "values": [{"quantity": "reaction energy with all the products on the surface, from the reactants apart", "eV": {"r²SCAN+rVV10": -1.67, "optB88-vdW": -1.69, "rev-vdW-DF2": -1.38, "RPBE": 0.59}, "agreement": "The slab's 3 methods with dispersion agree on the sign, and span 0.31 eV, or 19% of r²SCAN+rVV10's value. RPBE, without dispersion, has the opposite sign to r²SCAN+rVV10."}, {"quantity": "reaction energy with the by-product in the gas, from the reactants apart", "eV": {"r²SCAN+rVV10": -1.43, "optB88-vdW": -1.47, "rev-vdW-DF2": -1.22, "RPBE": 0.25}, "agreement": "The slab's 3 methods with dispersion agree on the sign, and span 0.25 eV, or 17% of r²SCAN+rVV10's value. RPBE, without dispersion, has the opposite sign to r²SCAN+rVV10."}, {"quantity": "desorption energy of the by-product, which includes the surface's relaxation afterwards, with no barrier searched for", "eV": {"r²SCAN+rVV10": 0.24, "optB88-vdW": 0.22, "rev-vdW-DF2": 0.16, "RPBE": -0.34}, "agreement": "The slab's 3 methods with dispersion agree on the sign, and span 0.08 eV, or 33% of r²SCAN+rVV10's value. RPBE, without dispersion, has the opposite sign to r²SCAN+rVV10."}], "states": [{"state": "the path's start", "is": "no minimum, but the point from which DFT's free relaxation began, as the potential's search placed it", "energy_eV": -0.13, "lengths_Å": {"H86–O130": 2.61, "Hf113–O98": 4.58, "O85–H86": 0.97, "Hf113–O130": 1.97}}, {"state": "the path's end", "is": "a minimum", "energy_eV": -1.67, "lengths_Å": {"H86–O130": 1.08, "Hf113–O98": 2.12, "O85–H86": 1.31, "Hf113–O130": 2.14}, "bonded_neighbours_Å": {"O85": "Ti77 2.00, Ti73 2.04, Ti76 2.04", "H86": "O130 1.08", "O98": "Hf113 2.12, Ti73 2.13, Ti82 2.17, Ti84 2.17", "Hf113": "O125 1.97, O135 2.09, O98 2.12, O130 2.14, C117 2.50, C116 2.51, C118 2.52, C115 2.53, C114 2.55", "O130": "H86 1.08, C129 1.43, Hf113 2.14"}, "bader_charges_e": {"O85": -1.31, "H86": 0.65, "O98": -1.37, "Hf113": 2.57, "O130": -1.24}, "work_function_eV": 3.14, "dipole_e_Å": 1.43, "other_bonds_since_the_reactants": "H94–O135 formed, and O93–H94 parted"}, {"state": "the surface after the step", "is": "a minimum", "lengths_Å": {"Hf113–O98": 2.35}, "bonded_neighbours_Å": {"O85": "Ti73 2.07, Ti77 2.09, Ti76 2.14, Hf113 2.16", "O98": "Ti73 2.04, Ti84 2.07, Ti82 2.08, Hf113 2.35", "Hf113": "O125 1.94, O85 2.16, O135 2.22, O99 2.27, O98 2.35, C118 2.52, C114 2.52, C115 2.53, C116 2.54, C117 2.54"}, "bader_charges_e": {"O85": -1.34, "O98": -1.33, "Hf113": 2.55}, "work_function_eV": 3.25, "dipole_e_Å": 1.37, "other_bonds_since_the_reactants": "O85–Hf113, H94–O135 and O99–Hf113 formed, and O93–H94 parted"}, {"state": "the leaving gas", "is": "a molecule of CH₄O", "lengths_Å": {"H86–O130": 0.96}, "bonded_neighbours_Å": {"H86": "O130 0.96", "O130": "H86 0.96, C129 1.42"}, "bader_charges_e": {"H86": 0.56, "O130": -1.11}, "homo_lumo_gap_eV": {"r²SCAN+rVV10": 6.43}}], "positions_Å": {"the surface after the step": "Ti73 -4.33 7.46 14.06; Ti76 -1.71 5.97 14.28; Ti77 -1.71 8.97 14.31; Ti82 -6.89 5.95 14.28; Ti84 -4.29 4.57 14.25; O85 -2.74 7.50 15.38; H94 -6.96 7.48 16.62; O98 -5.12 6.10 15.37; Hf113 -4.22 7.58 16.96; C114 -3.80 7.10 19.40; C115 -4.48 5.97 18.89; C116 -3.62 5.33 17.96; C117 -2.41 6.07 17.90; C118 -2.53 7.16 18.78; H119 -4.20 7.81 20.11; H120 -5.48 5.66 19.14; H121 -3.83 4.46 17.37; H122 -1.57 5.86 17.27; H123 -1.78 7.93 18.94; C124 -3.50 10.33 18.51; O125 -4.02 9.39 17.63; H126 -2.79 10.98 17.99; H127 -2.99 9.86 19.36; H128 -4.31 10.96 18.91; C134 -6.97 8.68 18.20; O135 -6.38 7.60 17.45; H136 -6.47 8.73 19.16; H137 -8.03 8.46 18.34; H138 -6.85 9.62 17.66"}, "notes_on_the_results": {"doubts": ["By the surface after the step, H94–O135 formed, and O93–H94 parted too. The energies include that."]}}], "other_sorts_that_were_searched": [{"sort": "exchange of its C₅H₅ with the face's O–H", "equation": "O–H* + HfCp(OMe)₃ → O–Hf(OMe)₃* + CpH", "outcome": "The potential ranked it behind those above, so DFT didn't follow it."}], "rates": {"about": "Rates are by transition-state theory, from each named method's energies on r²SCAN+rVV10's structures, with a value for each temperature. The spread is the range of the methods' logarithms. rev-vdW-DF2 and optB88-vdW are close kin, so their agreement shows little. Gases are ideal, with their translation, rigid rotation, symmetry number and spin. Calculated vibrations are r²SCAN+rVV10's harmonic ones, of the whole molecule and of the surface's light atoms that it engages. A small imaginary one counts as real, and any under 50 cm⁻¹ is raised to that. Every site is taken to cover 0.2 nm², to match the calculated one, to ignore its neighbours and to trap each molecule that strikes it while it's empty. Desorption follows from that by detailed balance. “At once” marks a constant over kT/h, about 10¹³ s⁻¹, where this theory fails and no spread is given. A reaction's rate is how fast an unreacted site is converted for good, if that were its only reaction. A product can fall back until its by-product leaves, or until a further step uses it up, which is assumed to take a second. Only the time that a site spends unreacted is counted, so a rate can exceed that step's. A reaction with no barrier, whose product lies below the bound molecule, is taken straight from the gas, with no wait as that molecule, so its rate is an upper limit. The rate includes the wait for a molecule, so it can't exceed the collisions, and methods that all reach that limit may still differ on the barrier. Tunnelling, other conformers and a weakly bound molecule's free gliding are left out, so the spread isn't the whole error. These are single steps on an ideal face, and not rates of growth.", "celsius": [150, 250, 350, 450], "gas_pressure_Pa": 10, "log10_collisions_with_a_site_per_second": [4.1, 4.1, 4.1, 4.0], "the_whole_molecule": {"vibrations": "calculated", "entropy_of_adsorption_J_per_mol_K_at_250_C_and_1_bar": -271, "desorption": {"log10_prefactor_per_second_at_250_C": 22.0, "arrhenius_activation_energy_eV_at_250_C": {"r²SCAN+rVV10": 1.64, "rev-vdW-DF2": 1.35, "optB88-vdW": 1.67}, "log10_rate_constant_per_second": {"r²SCAN+rVV10": [2.5, 6.2, 8.8, 10.6], "rev-vdW-DF2": [6.0, 9.1, 11.1, 12.6], "optB88-vdW": [2.1, 5.9, 8.5, 10.3], "spread": [3.9, 3.2, 2.6, 2.3]}}, "log10_share_of_sites_taken_if_it_did_not_react": {"r²SCAN+rVV10": [0.0, -2.1, -4.7, -6.6], "rev-vdW-DF2": [-1.8, -5.0, -7.1, -8.6], "optB88-vdW": [0.0, -1.8, -4.4, -6.3], "spread": [1.8, 3.2, 2.7, 2.3]}}, "reactions": [{"equation": "O–H* + HfCp(OMe)₃ → O–Hf(C₅H₅)(OMe)₂* + MeOH, with further changes of bonds", "note": "No barrier was found on the path to its product, so its rate is an upper limit.", "vibrations": "calculated", "desorption_of_its_by_product": "at once", "log10_chance_that_a_colliding_molecule_reacts_before_it_leaves": {"r²SCAN+rVV10": [0.0, 0.0, 0.0, 0.0], "rev-vdW-DF2": [0.0, 0.0, 0.0, -0.1], "optB88-vdW": [0.0, 0.0, 0.0, 0.0], "spread": [0.0, 0.0, 0.0, 0.1]}, "log10_rate_per_site_per_second": {"r²SCAN+rVV10": [4.1, 4.1, 4.1, 4.0], "rev-vdW-DF2": [4.1, 4.1, 4.1, 3.9], "optB88-vdW": [4.1, 4.1, 4.1, 4.0], "spread": [0.0, 0.0, 0.0, 0.1]}}]}, "notes_on_the_results": {"doubts": ["The bound molecule comes within 3.0 Å of its periodic image, so its energy includes that contact."]}, "run_times": ["placing of the adsorbate's starts, by geometry alone: 7 s on 4 vCPUs (Intel Xeon).", "relaxations with a learned potential, and not DFT, 2 runs (138 atoms): 3 to 60 s each on one shared H100.", "anneals by molecular dynamics, and relaxations with a learned potential, and not DFT, 2 runs (132 to 138 atoms): 27 to 73 s each on one shared H100.", "search for poses with the learned potential PET-MAD-S 1.6.0 and D3 (138 atoms): 1,265 s on 16 vCPUs (AMD EPYC).", "r²SCAN+rVV10 relaxation, with the learned potential PET-MAD choosing the steps, 11 runs (112 to 138 atoms): 139 to 3,710 s each on 16 vCPUs (AMD EPYC, Intel Xeon).", "r²SCAN+rVV10 single point, with a search for lower electronic states, 8 runs (112 to 138 atoms): 655 to 1,218 s each on 16 vCPUs (AMD EPYC).", "r²SCAN+rVV10 relaxation of a molecule in the DFT code, with the learned potential PET-MAD choosing the steps (26 atoms): 70 s on 16 vCPUs (AMD EPYC).", "r²SCAN+rVV10 single point of a molecule in the DFT code, with a search for lower electronic states (26 atoms): 55 s on 16 vCPUs (AMD EPYC).", "search for the step's paths with the learned potential PET-MAD and D3(BJ), 2 runs (138 atoms): 3,015 to 12,512 s each on 32 vCPUs (AMD EPYC).", "r²SCAN+rVV10 search for saddles and their ends in the DFT code, with the learned potential PET-MAD choosing the steps (138 atoms): 2,248 s on 32 vCPUs (Intel Xeon).", "r²SCAN+rVV10 relaxation of a molecule in the DFT code, with the learned potential PET-MAD choosing the steps (6 atoms): 30 s on 8 vCPUs (Intel Xeon).", "r²SCAN+rVV10 single point of a molecule in the DFT code, with a search for lower electronic states (6 atoms): 34 s on 8 vCPUs (Intel Xeon).", "rev-vdW-DF2 single point of a molecule in the DFT code, with a search for lower electronic states (26 atoms): 46 s on 16 vCPUs (AMD EPYC).", "optB88-vdW single point of a molecule in the DFT code, with a search for lower electronic states (26 atoms): 306 s on 16 vCPUs (Intel Xeon).", "RPBE single point of a molecule in the DFT code, with a search for lower electronic states (26 atoms): 16 s on 16 vCPUs (AMD EPYC).", "rev-vdW-DF2 single point of a molecule in the DFT code, with a search for lower electronic states (6 atoms): 48 s on 8 vCPUs (Intel Xeon).", "optB88-vdW single point of a molecule in the DFT code, with a search for lower electronic states (6 atoms): 46 s on 8 vCPUs (Intel Xeon).", "RPBE single point of a molecule in the DFT code, with a search for lower electronic states (6 atoms): 28 s on 8 vCPUs (Intel Xeon).", "rev-vdW-DF2 single point, with a search for lower electronic states, 2 runs (112 to 138 atoms): 385 to 415 s each on 16 vCPUs (AMD EPYC).", "optB88-vdW single point, with a search for lower electronic states, 2 runs (112 to 138 atoms): 299 to 1,247 s each on 16 vCPUs (AMD EPYC, Intel Xeon).", "RPBE single point, with a search for lower electronic states, 2 runs (112 to 138 atoms): 316 to 576 s each on 16 vCPUs (AMD EPYC, Intel Xeon).", "rev-vdW-DF2 single points on 2 structures in the DFT code, with a search for lower electronic states (138 atoms): 821 s on 16 vCPUs (AMD EPYC).", "optB88-vdW single points on 2 structures in the DFT code, with a search for lower electronic states (138 atoms): 864 s on 16 vCPUs (AMD EPYC).", "RPBE single points on 2 structures in the DFT code, with a search for lower electronic states (138 atoms): 1,078 s on 16 vCPUs (AMD EPYC).", "r²SCAN+rVV10 force constants by finite differences in the DFT code, 24 runs (26 to 138 atoms): 920 to 5,739 s each on 16 vCPUs (AMD EPYC, Intel Xeon).", "r²SCAN+rVV10 force constants by finite differences in the DFT code (6 atoms): 91 s on 8 vCPUs (AMD EPYC)."]}